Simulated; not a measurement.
{"formula": "GdAlO3", "space_group": "Imma", "property": "band gap", "method": {"name": "HSE06, without phonons or spin–orbit coupling", "program": "our DFT code"}, "notes": ["HSE06 with spin–orbit coupling isn't set up here for magnets.", "Coordinates of k are in the reciprocal axes of the conventional cell.", "The remaining notes are on the crystal's structure and ground state.", "r²SCAN can choose the wrong magnetic order, or give one to a crystal that really has none."], "values": {"band_gap_eV": 5.85, "gap_type": "indirect", "valence_top_at": "zone-boundary point k = (0.5, 0, 0.5)", "conduction_bottom_at": "Γ", "least_direct_gap_eV": 5.89, "least_direct_gap_at": "Γ", "band_gap_with_spin_orbit_eV": null}, "measured": ["Measured on GdAlO3 (Pnma): optical gap 7.08 eV (host exciton energy)."], "structure": {"cell": {"a": 5.238, "b": 7.44, "c": 5.287}, "sites": [["Gd", "4e", 0, 0.25, 0.4908], ["Al", "4a", 0, 0, 0], ["O", "4e", 0, 0.25, 0.9221], ["O", "8g", 0.25, 0.0424, 0.25]], "relaxed_in": "r²SCAN", "starting_structure": "a guess, made by putting other elements into another crystal's structure, and relaxing or resizing it with learned potentials"}, "ground_state": {"method": "r²SCAN", "program": "our DFT code", "energy_above_hull_meV_per_atom": 10, "band_gap_eV": 4.54, "magnetic_order": "antiferromagnetic"}, "repeats": [{"of": "relaxation and ground state", "report": ["Where the record gives no value, any figure that this repeat has for it isn't a value either.", "VASP relaxed GdAlO₃ again in r²SCAN, from our DFT code's structure but with its own starting spins, with VASP's own PAW files and energies of the elements. Our DFT code's values are in brackets.", "It has space group Imma, with a = 5.236 Å (5.238 Å), b = 7.435 Å (7.440 Å), c = 5.284 Å (5.287 Å), and no atom shifted by more than 0.002 Å within the cell.", "Formation energy: −3.585 eV per atom (−3.569).", "Volume: 10.29 Å³ per atom (10.30).", "Gap in HSE06: 5.84 eV (5.85).", "Gap in r²SCAN: 4.35 eV (4.54).", "Net moment: 0.00 μB per formula unit (0.00).", "Largest site moment: 6.86 μB (6.86).", "Magnetism: antiferromagnetic, with no net moment. Spins are opposed in all of the Gd–Gd pairs at 3.65 Å and in all at 3.72 Å. The spins form alternating (110) layers, 2.1 Å apart. The pairs that O bridges at over 140° are Gd–O–Gd at 5.24 to 5.28 Å (160 to 180°), all parallel. The moments within atomic spheres, whose radii are about 0.4 of each atom's shortest bond and so grow with it, are Gd ±6.86 μB.", "This is the lowest state found from nine collinear starts. On the structure relaxed from parallel spins, rougher runs with fewer k-points give the states these energies in meV per Gd, by the share of Gd–Gd pairs that are opposed: this order (all at 3.65 Å, all at 3.72 Å, none at 5.24 Å, none at 5.26 Å and none at 5.28 Å), −2.1; all at 3.65 Å, none at 3.72 Å, none at 5.24 Å, all at 5.26 Å and none at 5.28 Å, −1.9; all at 3.65 Å, half at 3.72 Å, none at 5.24 Å, half at 5.26 Å and all at 5.28 Å, −1.6; half at 3.65 Å, half at 3.72 Å, all at 5.24 Å, half at 5.26 Å and none at 5.28 Å, −1.5; parallel, 0. With the full k-points, and relaxed only where that promised a gain, this state lies 2.1 meV per Gd below parallel spins. This order promised next to none, so its structure is the one to which the parallel start relaxed. The list leaves out further states, from −1.3 up.", "For the gap, VASP ran HSE06 on a coarse k-mesh. Its gap is corrected by the change in our DFT code's from that mesh to the ground state's, which is under 0.01 eV."], "run_times": {"this_calculation": ["The learned potential PET-OMat, finite-difference Hessian to precondition DFT's relaxation (10 atoms): 14 s on 4 vCPUs (Intel Xeon).", "Our DFT code, HSE06 single point with band energies (10 atoms, 3×3×3 k-mesh, bands at 2 k-points, spin-polarised): 14 s on 16 vCPUs (Intel Xeon)."]}}], "notes_on_the_results": {"notes": ["The remaining notes are on the crystal's structure and ground state.", "The crystal lies 10 meV per atom above another structure of this formula, a measured one (COD 2014561) in space group Pnma."], "on_the_method": {"known_error": "In our tests on crystals other than halides to which it gave 4 to 6 eV, HSE06 missed 14 measured band gaps by 0.4 eV on average, nearly always too narrow, and 28 edges of absorption by as much, either way."}}, "run_times": {"this_property": ["Our DFT code, HSE06 single point with band energies (10 atoms, 48 k-points, bands at 6 k-points, spin-polarised): 18 s on 16 vCPUs (AMD EPYC)."]}}